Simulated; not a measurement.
{"formula": "BaSr3F8", "space_group": "Pm-3m", "property": "point defect", "of": {"defect": "S on F's site"}, "method": {"name": "HSE06 supercell at one k-point, with the atoms held where r²SCAN left them after a search in PBEsol, and corrected for its size", "program": "VASP 6.6.1, with our DFT code for the band gap and the permittivities, and pydefect 0.10.1 for the correction"}, "notes": ["The remaining notes are on the crystal's structure and ground state.", "The gap of a halide in r²SCAN is typically 25 to 35% too narrow, by our tests."], "caution": "Some of these results are doubtful; see the notes after them.", "structure": {"cell": {"a": 5.894}, "sites": [["Ba", "1a", 0, 0, 0], ["Sr", "3c", 0, 0.5, 0.5], ["F", "8g", 0.2574, 0.2574, 0.2574]], "relaxed_in": "r²SCAN", "starting_structure": "a calculated one from the Alexandria database"}, "values": {"host_band_gap_eV": 8.62, "stable_charges": [3, 2, 1, 0, -1], "further_charges_may_be_stable": true, "transition_levels": [{"charges": "+3/+2", "above_valence_band_eV": 2.44, "below_conduction_band_eV": 6.18}, {"charges": "+2/+1", "above_valence_band_eV": 2.69, "below_conduction_band_eV": 5.94}, {"charges": "+1/0", "above_valence_band_eV": 3.37, "below_conduction_band_eV": 5.26}, {"charges": "0/-1", "above_valence_band_eV": 4.76, "below_conduction_band_eV": 3.86}]}, "ground_state": {"method": "r²SCAN", "program": "our DFT code", "energy_above_hull_meV_per_atom": 14, "magnetic_order": "none"}, "notes_on_the_results": {"notes": ["Charges from +3 to −1 were calculated, in a supercell of 48 atoms whose images lie 10.2 Å apart. There, at one mean-value k-point, away from Γ, VASP relaxed 18 defect structures with PBEsol, and then, with r²SCAN, the best at each charge that the defect held. A relaxation stops, often at its first step in the second functional, once it is predicted to gain under 4 meV more in the first or 8 meV in the second, and that gain is counted. One that runs out of steps may have up to 50 meV left. The size correction (after Kumagai and Oba) uses a static permittivity of 7.0.", "VASP then ran HSE06 on five of the defect's structures and on the perfect cell, with the atoms held. Those are the states that were stable in r²SCAN or might become so, and the hybrid hasn't tested any other charge. The valence-band top is the perfect cell's highest level, moved by r²SCAN's step from its k-point to the true top, and the gap of 8.6 eV is HSE06's by our DFT code.", "As the Fermi level rises through the gap, the defect's charge goes from +3 to +2, then +1, then 0, then −1. (+3/+2) lies 2.44 eV above the valence-band top and 6.18 eV below the conduction-band bottom. (+2/+1) lies 2.69 eV above the valence-band top and 5.94 eV below the conduction-band bottom. (+1/0) lies 3.37 eV above the valence-band top and 5.26 eV below the conduction-band bottom. (0/−1) lies 4.76 eV above the valence-band top and 3.86 eV below the conduction-band bottom.", "Counting from the valence-band top, the study from r²SCAN's energies, in the same gap, has (+3/+2) at 2.22 eV; (+2/+1) at 2.75 eV; (+1/0) at 3.22 eV; (0/−1) at 4.79 eV.", "At a charge of −1, it has 3 Sr at 2.70 Å, 1 Ba at 2.78 Å and 6 F at 3.05 to 3.17 Å, where F had 3 Sr at 2.53 Å, 1 Ba at 2.63 Å and 6 F at 2.86 to 3.03 Å. At a charge of 0, with one unpaired electron and 83% of the atoms' spin on one S, it has 3 Sr at 2.79 Å, 1 Ba at 2.84 Å and 6 F at 2.92 to 3.09 Å, where F had 3 Sr at 2.53 Å, 1 Ba at 2.63 Å and 6 F at 2.86 to 3.03 Å. At a charge of +1, it has 3 F at 1.90 to 3.01 Å and 1 Sr at 2.68 Å, where F had 3 Sr at 2.53 Å, 1 Ba at 2.63 Å and 6 F at 2.86 to 3.03 Å (of which 1 Ba is now 3.85 Å away, 2 Sr are now 2.86 to 3.26 Å away and 3 F are now 3.65 to 4.23 Å away), and lies 1.4 Å off the site, and one Sr atom has moved 0.7 Å away from the defect's site. At a charge of +2, with one unpaired electron and 67% of the atoms' spin on one S, it has 3 F at 1.89 to 2.80 Å, where F had 3 Sr at 2.53 Å, 1 Ba at 2.63 Å and 6 F at 2.86 to 3.03 Å (of which 1 Ba is now 4.30 Å away, 3 Sr are now 2.80 to 3.20 Å away and 3 F are now 3.96 to 4.31 Å away), and lies 1.7 Å off the site, and one Sr atom has moved 0.7 Å away from the defect's site. At a charge of +3, it has 4 F at 1.72 to 2.53 Å, where F had 3 Sr at 2.53 Å, 1 Ba at 2.63 Å and 6 F at 2.86 to 3.03 Å (of which 1 Ba is now 4.56 Å away, 3 Sr are now 2.88 to 3.35 Å away and 3 F are now 4.26 to 4.53 Å away), and lies 2.0 Å off the site, and one Sr atom has moved 0.8 Å away from the defect's site.", "At a charge of +3, HSE06 leaves a force of 0.8 eV/Å, net of any in the perfect cell, on an atom, so that state might gain up to some tenths of an eV by relaxing.", "No charge more positive than +3 was calculated, though it may reach one, so a level may be missing. At a charge of +3 it has moved so far that it is really an interstitial beside a vacancy. Only the nearest neighbours are listed, so longer bonds may be left out.", "HSE06 often makes so wide a gap too narrow, by a few tenths of an eV or, in the widest, by over 2 eV, so levels may lie further from one edge or both than is given, and one just inside the true gap may be missed."], "on_the_method": {"known_error": "Only two deep acceptors' levels were checked, which were 0.06 and 0.13 eV deeper than measured."}}, "run_times": {"this_property": ["Our DFT code, r²SCAN single point (12 atoms, 54 k-points): 6 s on 4 vCPUs (AMD EPYC).", "Our DFT code, HSE06 single point (12 atoms, 32 k-points): 12 s on 16 vCPUs (AMD EPYC).", "Our DFT code, r²SCAN single point with band energies (12 atoms, 5×5×5 k-mesh, bands at 4 k-points): 7 s on 4 vCPUs (AMD EPYC).", "Our DFT code, r²SCAN DFPT Γ-point phonons, permittivity and Born charges with their ground state (12 atoms, 54 k-points, further k-points of its own for the field's response): 15 s on 16 vCPUs (AMD EPYC).", "pydefect, finite-size charge corrections, 24 runs: 2 to 3 s each on 4 vCPUs (AMD EPYC), summing to 58 s.", "Its runs, timed or not, include those on the perfect crystal, and the semilocal search for the defect's structures."]}}